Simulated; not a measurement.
{"material": "amorphous Ge₃₉As₂₂Te₃₉", "nominal_atomic_percent": {"As": 22.0, "Ge": 39.0, "Te": 39.0}, "how_its_cells_were_made": "A learned potential (a NEP) cooled 6 melts of about 100 atoms (starting temperature 1200 K) at 0.7 K/ps, under 0.3 GPa, and another, PET-MAD, annealed them. VASP, in r²SCAN+rVV10 without spin, then relaxed each glass's atoms and volume at 0 K. The melts were cooled under a load, which was chosen to bring six trial glasses near their measured densities. So fast a quench leaves more disorder than a real glass has, and the composition may really crystallise or unmix.", "cell": "Number 4 of 6. One cell's values scatter about the glass's.", "atoms_in_the_cell": {"As": 22, "Ge": 39, "Te": 39}, "structure": {"method": "A learned potential's quench, last relaxed in r²SCAN+rVV10 by our DFT code.", "cubic_cell_side_angstrom": 14.297, "positions_angstrom": {"As": [[1.58, 8.46, 9.88], [10.41, 4.62, 0.73], [10.68, 12.81, 8.48], [11.02, 5.35, 11.16], [7.87, 7.36, 0.61], [4.06, 12.14, 4.57], [11.79, 3.88, 13.05], [11.72, 2.63, 6.2], [12.42, 5.72, 1.72], [5.18, 10.59, 8.08], [7.74, 6.81, 4.66], [2.56, 6.9, 14.0], [5.72, 10.66, 5.74], [13.57, 11.17, 11.43], [12.87, 9.46, 7.49], [2.45, 5.25, 9.71], [6.19, 3.21, 10.42], [9.74, 1.29, 5.87], [1.38, 10.91, 10.07], [11.1, 3.04, 2.56], [6.39, 5.52, 14.15], [13.23, 9.04, 12.73]], "Ge": [[8.04, 11.86, 5.84], [7.82, 11.49, 13.61], [10.48, 11.6, 11.38], [4.66, 6.54, 12.69], [10.74, 10.34, 8.19], [0.48, 11.93, 13.45], [13.59, 7.7, 9.05], [13.07, 8.99, 4.71], [3.09, 9.09, 7.43], [0.06, 4.27, 1.16], [12.88, 4.54, 4.08], [12.08, 7.66, 11.01], [13.88, 11.41, 1.44], [9.73, 13.24, 2.32], [4.31, 4.58, 11.21], [9.49, 1.18, 3.39], [1.58, 4.69, 13.54], [5.04, 1.94, 8.5], [10.32, 1.96, 12.37], [7.15, 0.31, 10.66], [12.32, 8.14, 0.97], [6.5, 9.33, 14.16], [2.61, 14.09, 1.25], [4.86, 12.99, 8.15], [5.85, 13.27, 3.14], [8.92, 13.67, 0.05], [5.38, 2.49, 1.45], [1.32, 8.36, 12.39], [13.94, 2.54, 9.04], [11.59, 11.6, 2.5], [13.42, 5.62, 7.56], [7.44, 5.06, 9.4], [0.1, 11.27, 8.0], [11.29, 3.68, 8.56], [5.65, 6.3, 6.0], [13.09, 13.38, 8.31], [10.23, 13.17, 6.08], [6.42, 7.35, 2.61], [2.0, 3.89, 5.68]], "Te": [[10.74, 9.14, 3.07], [11.25, 13.89, 13.15], [2.32, 2.93, 8.52], [9.9, 8.92, 10.24], [4.79, 5.23, 1.99], [2.62, 10.49, 13.31], [1.56, 10.7, 5.91], [3.02, 1.91, 2.65], [9.79, 1.7, 9.85], [7.23, 14.19, 7.95], [6.81, 1.42, 3.74], [11.82, 6.56, 5.52], [4.71, 3.94, 5.46], [0.37, 8.96, 2.1], [7.7, 11.87, 11.0], [9.01, 9.5, 6.48], [5.5, 8.8, 11.77], [4.21, 14.25, 10.34], [10.22, 10.41, 13.83], [3.51, 2.98, 13.15], [1.47, 6.38, 6.54], [8.09, 1.82, 13.77], [0.28, 4.71, 11.23], [8.34, 4.62, 3.5], [12.46, 12.28, 4.9], [4.84, 9.37, 1.89], [0.96, 13.04, 2.94], [9.07, 4.9, 7.43], [5.71, 6.89, 8.55], [3.99, 8.09, 5.03], [1.39, 0.06, 13.25], [1.17, 5.43, 3.26], [13.8, 1.04, 6.59], [13.24, 1.9, 1.38], [5.04, 13.23, 0.63], [3.57, 14.15, 6.16], [7.88, 11.54, 3.07], [8.52, 5.86, 11.69], [13.74, 0.28, 10.52]]}}, "density": {"method": "The volume that VASP's r²SCAN+rVV10 gave after the learned potential's quench.", "known_error": "It was about 4% under the measured density in 32 chalcogenide glasses and films.", "g_per_cm3": 5.37}, "thermal_conductivity": {"method": "Calculated by the harmonic theory of Allen and Feldman, in r²SCAN+rVV10 without spin, by our plane-wave PAW DFT code. That relaxed the cell's atoms again at its volume, to 0.003 eV/Å, and found its force constants by perturbation theory, at 300 eV and Γ. They were interpolated to 4×4×4 wavevectors, with the long-ranged forces of the Born charges. A mode's diffusivity sums its couplings to the others by the heat flux, and we gave that sum's delta function a Gaussian's standard deviation of 0.37 meV, which is four spacings of the lower half of the modes. The modes have Bose–Einstein statistics, and the structure is frozen at every temperature. Anharmonicity, the long free paths of sound waves, any electrons' heat and a film's interfaces are left out.", "known_error": "It usually reads low, and it failed its check on changes. For about 35 chalcogenide glasses and films at room temperature, it gave a median of about 0.75 of the measured value, and 0.6 to 1.15 for eight in ten. Most bulk selenides read about 0.7, as did Ge₂Sb₂Te₅, the best-measured film, while one laboratory's films and two Te-rich glasses mostly read high. It followed the changes among bulk Ge–Ga–Se glasses, but among like tellurides it did worse than assuming none. Other temperatures are unchecked, and many such glasses soften or crystallise below 600 K.", "at_300_k_w_per_m_k": 0.168, "along_x_y_and_z_at_300_k_w_per_m_k": [0.156, 0.173, 0.176], "by_temperature_w_per_m_k": {"100 K": 0.153, "150 K": 0.162, "200 K": 0.165, "250 K": 0.167, "300 K": 0.168, "400 K": 0.169, "500 K": 0.169, "600 K": 0.17}}, "dielectric_response": {"method": "Perturbation theory in r²SCAN+rVV10 by our DFT code, on one shifted k-point, with the ions' part from the harmonic modes at Γ. One soft mode can dominate that part in a cell.", "known_error": "These weren't checked against measurements, and defect levels in a quenched cell's gap can inflate them. In 99 chalcogenide cells the electronic constant was a median 6% above that of a method in VASP, and the static one 9%. In this cell, the program warned that the k-points may be too few for this response.", "electronic_dielectric_constant": 20.8, "static_dielectric_constant": 32.6, "mean_born_charges_e": {"As": -0.12, "Ge": 1.89, "Te": -1.83}}, "run_times": ["r²SCAN+rVV10 relaxation, perturbation theory with a field and Allen–Feldman sums in our DFT code (100 atoms): 1,014 s on 16 vCPUs (AMD EPYC)."]}